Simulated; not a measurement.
{"subject": "Diffusion of Ge along the coincidence interface of Cu(111) with Ru(0001)", "series": ["Solutes and the host's own atoms diffusing along the coincidence interface of Cu(111) with Ru(0001), in which the moving element changes", "Diffusion of Ge along interfaces of Cu (fcc), in which the liner or cap changes"], "method": "Plane-wave PAW r²SCAN, at a cutoff of 450 eV, with no spin–orbit coupling, zero-point energy, tunnelling or entropy. The periodic cell has 417 sites and one defect, 15.8 Å from its images. Its size is fixed, as are the atoms at its second interface, 14.7 Å away through the Cu and 8.7 Å on the other side. The perfect crystal's cell has 108 sites, and meshes that are about as dense. A learned potential proposed the defect's forms and the hops between them, some of several atoms at once, from 4.5 Å into the Cu, where heights are negative, to 1.0 Å beyond the interface. The guest wasn't tried on the sites of the Ru or inside that, where it may lie lower. An optimiser of ours then relaxed on r²SCAN's forces the forms that might be lowest, and the forms and saddles of the lowest routes, aiming at 0.03 eV/Å, on 2 k-points and with a Gaussian smearing of 0.25 eV. Those runs had no spin. It passed by those of the host's hops that the potential, corrected by the case's DFT results, put about 0.3 eV or more under their route's top. Hops in which atoms pass from site to site in a ring round the cell were left out. Each relaxed hop was traced from end to end, in steps that move no atom by more than about 1 Å, so a short one may have no points but its ends and its top. No frequencies were calculated. Each energy is a single point on 12 k-points, with a search for lower electronic states, extrapolated from a smearing of 0.15 eV. There the program solves a few k-points and interpolates to the rest, and the search's trials take a coarser mesh. The other methods are such single points on r²SCAN's deciding structures, on 12 k-points, scaled to their own volume of Cu: PBEsol (360 eV, lengths × 0.9964) and RPBE (360 eV, lengths × 1.0269). Lengths, charges and moments are r²SCAN's. A route is a chain of hops that carries Ge on without end, at least partly along the named direction, and its migration barrier is its highest point over that defect's lowest form. A guest and its vacancy or extra atom travel together, within about half the cell's width, so routes on which they part are left out. Each activation energy counts from the lowest state in its own cell, so where the interface binds the mover it can have a higher one than the crystal and still carry more. An activation energy adds the cost of forming that defect from the lowest state of Ge in the same cell, with the host's atoms taken from or given to the perfect crystal.", "known_errors": "In random cases without a gap, a second search, twice as hard and on another potential, changed the easiest direction's value by 0.03 eV on average (2% of the mean value), and by over 0.1 eV in 4 of 32, and the other direction's by 0.02 eV on average (1% of the mean value), and by over 0.1 eV in 3 of 32. In tests, mostly of metals' grain boundaries, a new search in a cell of about twice the area changed the easiest direction's value by 0.15 eV on average (8% of the mean value), and by over 0.1 eV in 7 of 12, and the other direction's by 0.13 eV on average (6% of the mean value), and by over 0.1 eV in 3 of 11. One ordered boundary or interface at 0 K isn't a real one, which is more disordered and has many routes.", "lab_check": "This sort missed its lab check, of activation energies along wires' interfaces. Differences between liners or caps were off by 0.39 eV, or 128% of their measured size. Real liners and caps are often amorphous, and ours are crystals.", "clean_interface": {"method": "r²SCAN", "surface_cells_of_wire_and_partner": [13, 12], "angle_between_their_shortest_lattice_vectors_deg": 16.1, "wire_strain_percent": 0, "partner_principal_strains_percent": [-2.7, -2.7], "wire_thickness_A": 14.7, "partner_thickness_A": 8.7, "wire_atoms_in_a_full_layer": 13, "wire_atoms_added_at_the_interface": 0, "wires_outer_layers": [{"atoms": 13, "spacing_from_the_partners_first_layer_A": 2.29}], "pairs_across_the_interface": {"Cu-Ru": {"shortest_A": 2.47, "within_3.34_A": {"pairs_per_nm2": 58.4, "mean_A": 2.85}}}, "work_of_separation_J_m2": 3.27, "work_of_parting_one_layer_within_the_wire_J_m2": 3.22, "found_by": "learned potentials' searches over translations and the number of the wire's atoms, with the lowest forms relaxed in r²SCAN. The orientation and termination were chosen, and the interface was kept sharp."}, "doubts": ["This cell has three times the area of our usual one for this interface, in which a defect can join its own image, so other movers' values in that one aren't strictly comparable."], "in_the_perfect_crystal": [{"defect": "Ge on a site", "searched": {"PET-MAD": {"starts": 5, "forms": 1}, "r²SCAN": {"forms": 1}}, "forms": [{"form": "A", "Ge": {"neighbours_A": {"Cu": [2.55, 2.55, 2.55, 2.55, 2.55, 2.55, 2.55, 2.55, 2.55, 2.55, 2.55, 2.55]}, "next_atom_beyond_those_A": 3.59, "Voronoi_volume_A3": 11.8, "from_the_nearest_Cu_site_A": 0.0, "Bader_charge_e": -0.04}, "over_the_lowest_form_eV": {"r²SCAN": 0.0}}], "lowest_form_over_the_lowest_state_of_Ge_here_eV": {"r²SCAN": 0.0, "PBEsol": 0.0, "RPBE": 0.0}}, {"defect": "Ge in place of Cu, with one Cu vacancy", "searched": {"PET-MAD": {"starts": 20, "forms": 6, "paths": 10}, "r²SCAN": {"forms": 1, "paths": 2, "further_tops_looked_at": 2}}, "forms": [{"form": "A", "Ge": {"neighbours_A": {"Cu": [2.5, 2.5, 2.5, 2.5, 2.54, 2.55, 2.58, 2.58, 2.58, 2.58, 2.6]}, "next_atom_beyond_those_A": 3.52, "Voronoi_volume_A3": 12.6, "from_the_nearest_Cu_site_A": 0.07, "Bader_charge_e": -0.03}, "emptiest_Cu_site_before_it_was_emptied": {"neighbours_A": {"Cu": [2.53, 2.53, 2.53, 2.53, 2.53, 2.53, 2.53, 2.53, 2.53, 2.53, 2.53, 2.53]}, "next_atom_beyond_those_A": 3.58, "Voronoi_volume_A3": 11.4}, "nearest_atom_to_that_site_now_A": 2.46, "Ge_to_that_A": 2.46, "over_the_lowest_form_eV": {"r²SCAN": 0.0}}], "lowest_form_over_the_lowest_state_of_Ge_here_eV": {"r²SCAN": 0.95, "PBEsol": 1.05, "RPBE": 0.84}, "main_hops": [{"hop": 1, "between_forms": ["A", "A"], "atoms_that_move_A": [["Ge", 2.38]], "Ge_at_the_top": {"neighbours_A": {"Cu": [2.33, 2.33, 2.33, 2.33, 2.75, 2.76, 2.76, 2.76]}, "next_atom_beyond_those_A": 3.33, "Voronoi_volume_A3": 14.6, "Bader_charge_e": 0.11}, "top_over_its_two_ends_eV": {"r²SCAN": [0.59, 0.59]}, "top_over_the_lowest_form_eV": {"r²SCAN": 0.59}}, {"hop": 2, "between_forms": ["A", "A"], "atoms_that_move_A": [["Cu", 2.5]], "Cu_at_the_top": {"neighbours_A": {"Cu": [2.32, 2.34, 2.35, 2.71, 2.71, 2.76, 2.76], "Ge": [2.34]}, "next_atom_beyond_those_A": 3.29, "Voronoi_volume_A3": 14.5, "Bader_charge_e": 0.08}, "top_over_its_two_ends_eV": {"r²SCAN": [0.8, 0.8]}, "top_over_the_lowest_form_eV": {"r²SCAN": 0.8}}], "lowest_route_in_any_direction": {"hops_in_a_repeat": 4, "repeat_A": 2.53, "highest_hop": 2, "migration_barrier_eV": {"r²SCAN": 0.8, "PBEsol": 0.82, "RPBE": 0.68}}}, {"defect": "Ge as an interstitial, or on a site beside an interstitial Cu atom", "not_calculated": "The learned potential put this defect's forms, and any routes that it found, over 1 eV above another's."}], "at_the_interface": [{"defect": "Ge on a site", "searched": {"PET-MAD": {"starts": 26, "forms": 10}, "r²SCAN": {"forms": 5}}, "forms": [{"form": "A", "Ge": {"height_A": -1.06, "neighbours_A": {"Cu": [2.42, 2.45, 2.54, 2.56, 2.62, 2.62, 2.64, 2.65, 2.7], "Ru": [2.51, 2.62]}, "next_atom_beyond_those_A": 3.18, "Voronoi_volume_A3": 12.4, "from_the_nearest_Cu_site_A": 0.07, "Bader_charge_e": 0.03}, "over_the_lowest_form_eV": {"r²SCAN": 0.0}}, {"form": "B", "Ge": {"height_A": -1.03, "neighbours_A": {"Cu": [2.42, 2.55, 2.57, 2.59, 2.6, 2.62, 2.63, 2.64, 2.66], "Ru": [2.51, 2.71, 2.81]}, "next_atom_beyond_those_A": 3.58, "Voronoi_volume_A3": 12.5, "from_the_nearest_Cu_site_A": 0.08, "Bader_charge_e": 0.02}, "over_the_lowest_form_eV": {"r²SCAN": 0.01}}, {"form": "C", "Ge": {"height_A": -1.09, "neighbours_A": {"Cu": [2.44, 2.47, 2.5, 2.52, 2.57, 2.63, 2.68, 2.68, 2.69], "Ru": [2.45, 2.79, 3.03]}, "next_atom_beyond_those_A": 3.42, "Voronoi_volume_A3": 12.5, "from_the_nearest_Cu_site_A": 0.06, "Bader_charge_e": 0.04}, "over_the_lowest_form_eV": {"r²SCAN": 0.04}}], "lowest_form_over_the_lowest_state_of_Ge_here_eV": {"r²SCAN": 0.0, "PBEsol": 0.0, "RPBE": 0.0}}, {"defect": "Ge in place of Cu, with one Cu vacancy", "searched": {"PET-MAD": {"starts": 280, "forms": 243, "paths": 233}, "r²SCAN": {"forms": 14, "paths": 9, "further_tops_looked_at": 10}}, "forms": [{"form": "A", "Ge": {"height_A": -1.04, "neighbours_A": {"Cu": [2.44, 2.51, 2.52, 2.52, 2.63, 2.66, 2.69, 2.7], "Ru": [2.47, 2.69, 2.92]}, "next_atom_beyond_those_A": 3.41, "Voronoi_volume_A3": 13.5, "from_the_nearest_Cu_site_A": 0.15, "Bader_charge_e": 0.04}, "emptiest_Cu_site_before_it_was_emptied": {"height_A": -1.24, "neighbours_A": {"Cu": [2.44, 2.46, 2.49, 2.51, 2.51, 2.51, 2.53, 2.59, 2.6], "Ru": [2.47]}, "next_atom_beyond_those_A": 3.17, "Voronoi_volume_A3": 12.2}, "nearest_atom_to_that_site_now_A": 2.33, "Ge_to_that_A": 2.37, "over_the_lowest_form_eV": {"r²SCAN": 0.0}}, {"form": "B", "Ge": {"height_A": -1.06, "neighbours_A": {"Cu": [2.44, 2.44, 2.47, 2.53, 2.57, 2.64, 2.72, 2.74], "Ru": [2.48, 2.64]}, "next_atom_beyond_those_A": 3.15, "Voronoi_volume_A3": 13.2, "from_the_nearest_Cu_site_A": 0.07, "Bader_charge_e": 0.04}, "emptiest_Cu_site_before_it_was_emptied": {"height_A": -1.24, "neighbours_A": {"Cu": [2.44, 2.46, 2.49, 2.51, 2.51, 2.51, 2.53, 2.59, 2.6], "Ru": [2.47]}, "next_atom_beyond_those_A": 3.17, "Voronoi_volume_A3": 12.2}, "nearest_atom_to_that_site_now_A": 2.31, "Ge_to_that_A": 2.55, "over_the_lowest_form_eV": {"r²SCAN": 0.05}}, {"form": "C", "Ge": {"height_A": -1.15, "neighbours_A": {"Ru": [2.41, 3.01], "Cu": [2.45, 2.46, 2.47, 2.51, 2.55, 2.63, 2.66, 2.76]}, "next_atom_beyond_those_A": 3.12, "Voronoi_volume_A3": 13.5, "from_the_nearest_Cu_site_A": 0.28, "Bader_charge_e": 0.07}, "emptiest_Cu_site_before_it_was_emptied": {"height_A": -1.24, "neighbours_A": {"Cu": [2.44, 2.46, 2.49, 2.51, 2.51, 2.51, 2.53, 2.59, 2.6], "Ru": [2.47]}, "next_atom_beyond_those_A": 3.17, "Voronoi_volume_A3": 12.2}, "nearest_atom_to_that_site_now_A": 2.25, "Ge_to_that_A": 2.4, "over_the_lowest_form_eV": {"r²SCAN": 0.07}}, {"form": "D", "Ge": {"height_A": -1.06, "neighbours_A": {"Cu": [2.4, 2.44, 2.56, 2.57, 2.57, 2.58, 2.63, 2.67], "Ru": [2.53, 2.58]}, "next_atom_beyond_those_A": 3.12, "Voronoi_volume_A3": 13.0, "from_the_nearest_Cu_site_A": 0.09, "Bader_charge_e": 0.03}, "emptiest_Cu_site_before_it_was_emptied": {"height_A": -1.15, "neighbours_A": {"Cu": [2.44, 2.46, 2.47, 2.48, 2.52, 2.6, 2.6, 2.61, 2.63], "Ru": [2.51, 2.84, 3.04]}, "next_atom_beyond_those_A": 3.45, "Voronoi_volume_A3": 12.2}, "nearest_atom_to_that_site_now_A": 2.24, "Ge_to_that_A": 2.66, "over_the_lowest_form_eV": {"r²SCAN": 0.3}}, {"form": "E", "Ge": {"height_A": -1.07, "neighbours_A": {"Cu": [2.43, 2.46, 2.51, 2.52, 2.55, 2.58, 2.68, 2.68], "Ru": [2.44, 2.76]}, "next_atom_beyond_those_A": 3.07, "Voronoi_volume_A3": 13.1, "from_the_nearest_Cu_site_A": 0.12, "Bader_charge_e": 0.04}, "emptiest_Cu_site_before_it_was_emptied": {"height_A": -1.12, "neighbours_A": {"Cu": [2.41, 2.44, 2.5, 2.53, 2.55, 2.57, 2.59, 2.6, 2.63], "Ru": [2.56, 2.68]}, "next_atom_beyond_those_A": 3.18, "Voronoi_volume_A3": 12.2}, "nearest_atom_to_that_site_now_A": 2.26, "Ge_to_that_A": 2.56, "over_the_lowest_form_eV": {"r²SCAN": 0.4}}, {"form": "F", "Ge": {"height_A": -1.12, "neighbours_A": {"Cu": [2.43, 2.47, 2.5, 2.51, 2.55, 2.56, 2.59, 2.65], "Ru": [2.44, 2.89, 3.03]}, "next_atom_beyond_those_A": 3.49, "Voronoi_volume_A3": 12.8, "from_the_nearest_Cu_site_A": 0.1, "Bader_charge_e": 0.03}, "emptiest_Cu_site_before_it_was_emptied": {"height_A": -1.1, "neighbours_A": {"Cu": [2.41, 2.49, 2.53, 2.54, 2.57, 2.57, 2.57, 2.58, 2.61], "Ru": [2.56, 2.76, 2.87]}, "next_atom_beyond_those_A": 3.53, "Voronoi_volume_A3": 12.2}, "nearest_atom_to_that_site_now_A": 2.2, "Ge_to_that_A": 2.55, "over_the_lowest_form_eV": {"r²SCAN": 0.48}}], "lowest_form_over_the_lowest_state_of_Ge_here_eV": {"r²SCAN": 0.6, "PBEsol": 0.71, "RPBE": 0.6}, "main_hops": [{"hop": 1, "between_forms": ["D", "E"], "atoms_that_move_A": [["Ge", 2.59]], "Ge_at_the_top": {"height_A": -1.01, "neighbours_A": {"Cu": [2.31, 2.33, 2.37, 2.85, 2.89], "Ru": [2.42, 2.6]}, "next_atom_beyond_those_A": 2.99, "Voronoi_volume_A3": 14.7, "Bader_charge_e": 0.15}, "top_over_its_two_ends_eV": {"r²SCAN": [0.43, 0.33]}, "top_over_the_lowest_form_eV": {"r²SCAN": 0.74}}, {"hop": 2, "between_forms": ["one that isn't listed", "one that isn't listed"], "atoms_that_move_A": [["Cu", 2.24]], "Cu_at_the_top": {"height_A": -1.06, "neighbours_A": {"Cu": [2.36, 2.38, 2.78, 2.84], "Ge": [2.37], "Ru": [2.56, 2.7, 2.72]}, "next_atom_beyond_those_A": 3.13, "Voronoi_volume_A3": 15.0, "Bader_charge_e": 0.09}, "top_over_the_lowest_form_eV": {"r²SCAN": 0.78}}, {"hop": 3, "between_forms": ["D", "one that isn't listed"], "atoms_that_move_A": [["Cu", 2.31]], "Cu_at_the_top": {"height_A": -1.06, "neighbours_A": {"Cu": [2.34, 2.38, 2.74, 2.79], "Ge": [2.42], "Ru": [2.57, 2.71, 2.72]}, "next_atom_beyond_those_A": 3.07, "Voronoi_volume_A3": 15.0, "Bader_charge_e": 0.07}, "top_over_the_lowest_form_eV": {"r²SCAN": 0.82}}, {"hop": 4, "between_forms": ["E", "F"], "atoms_that_move_A": [["Cu", 2.05]], "Cu_at_the_top": {"height_A": -1.07, "neighbours_A": {"Ge": [2.37], "Cu": [2.39, 2.44, 2.68, 2.77], "Ru": [2.57, 2.62]}, "next_atom_beyond_those_A": 3.03, "Voronoi_volume_A3": 15.2, "Bader_charge_e": 0.09}, "top_over_its_two_ends_eV": {"r²SCAN": [0.46, 0.39]}, "top_over_the_lowest_form_eV": {"r²SCAN": 0.86}}], "lowest_route_along_[-101]": {"hops_in_a_repeat": 14, "repeat_A": {"[-101]": 6.32, "[1-21]": 6.57}, "highest_hop": 4, "migration_barrier_eV": {"r²SCAN": 0.86, "PBEsol": 0.86, "RPBE": 0.71}}, "lowest_route_along_[1-21]": {"hops_in_a_repeat": 14, "repeat_A": {"[-101]": 6.32, "[1-21]": 6.57}, "highest_hop": 4, "migration_barrier_eV": {"r²SCAN": 0.86, "PBEsol": 0.86, "RPBE": 0.71}}}, {"defect": "Ge as an interstitial, or on a site beside an interstitial Cu atom", "searched": {"PET-MAD": {"starts": 175, "forms": 69, "paths": 514}, "r²SCAN": {"forms": 12, "paths": 9, "further_tops_looked_at": 14}}, "forms": [{"form": "A", "Ge": {"height_A": -0.77, "neighbours_A": {"Cu": [2.23, 2.24, 2.24, 2.42], "Ru": [2.49, 2.5, 2.5]}, "next_atom_beyond_those_A": 2.89, "Voronoi_volume_A3": 11.7, "from_the_nearest_Cu_site_A": 1.52, "Bader_charge_e": 0.14}, "over_the_lowest_form_eV": {"r²SCAN": 0.0}}, {"form": "B", "Ge": {"height_A": -1.02, "neighbours_A": {"Cu": [2.24, 2.28, 2.38, 2.46, 2.47, 2.6], "Ru": [2.47, 2.62]}, "next_atom_beyond_those_A": 2.83, "Voronoi_volume_A3": 11.8, "from_the_nearest_Cu_site_A": 0.38, "Bader_charge_e": 0.09}, "Cu_atom_farthest_off_a_site": {"height_A": -1.01, "neighbours_A": {"Cu": [2.2, 2.2, 2.21]}, "next_atom_beyond_those_A": 2.55, "Voronoi_volume_A3": 11.2, "from_the_nearest_Cu_site_A": 1.15}, "Ge_to_that_A": 4.34, "host_atoms_well_off_their_sites": 3, "over_the_lowest_form_eV": {"r²SCAN": 0.34}}, {"form": "C", "Ge": {"height_A": -1.01, "neighbours_A": {"Cu": [2.24, 2.36, 2.37, 2.43, 2.49, 2.64, 2.85], "Ru": [2.54, 2.55, 2.87]}, "next_atom_beyond_those_A": 2.88, "Voronoi_volume_A3": 11.9, "from_the_nearest_Cu_site_A": 0.4, "Bader_charge_e": 0.06}, "Cu_atom_farthest_off_a_site": {"height_A": -1.01, "neighbours_A": {"Cu": [2.2, 2.21, 2.21]}, "next_atom_beyond_those_A": 2.56, "Voronoi_volume_A3": 11.2, "from_the_nearest_Cu_site_A": 1.15}, "Ge_to_that_A": 4.32, "host_atoms_well_off_their_sites": 3, "over_the_lowest_form_eV": {"r²SCAN": 0.38}}], "lowest_form_over_the_lowest_state_of_Ge_here_eV": {"r²SCAN": 1.73, "PBEsol": 1.8, "RPBE": 1.34}, "main_hops": [{"hop": 1, "between_forms": ["C", "one that isn't listed"], "atoms_that_move_A": [["Cu", 2.34], ["Cu", 1.32], ["Cu", 1.19], ["Cu", 0.83]], "Cu_at_the_top": {"height_A": -1.13, "neighbours_A": {"Cu": [2.19, 2.24, 2.26, 2.31, 2.45], "Ru": [2.48]}, "next_atom_beyond_those_A": 2.8, "Voronoi_volume_A3": 11.7, "Bader_charge_e": -0.01}, "top_over_the_lowest_form_eV": {"r²SCAN": 0.66}}, {"hop": 2, "between_forms": ["C", "B"], "atoms_that_move_A": [["Cu", 1.82], ["Ge", 1.77], ["Cu", 1.6], ["Cu", 1.5], ["Cu", 1.49], ["Cu", 0.95], ["Cu", 0.95]], "Ge_at_the_top": {"height_A": -0.81, "neighbours_A": {"Cu": [2.24, 2.24, 2.25, 2.4, 2.61, 2.77], "Ru": [2.45, 2.48, 2.68]}, "next_atom_beyond_those_A": 3.04, "Voronoi_volume_A3": 11.5, "Bader_charge_e": 0.12}, "top_over_its_two_ends_eV": {"r²SCAN": [0.4, 0.44]}, "top_over_the_lowest_form_eV": {"r²SCAN": 0.78}}], "lowest_route_along_[-101]": {"hops_in_a_repeat": 12, "repeat_A": {"[-101]": 2.53, "[1-21]": 8.76}, "highest_hop": 2, "migration_barrier_eV": {"r²SCAN": 0.78, "PBEsol": 0.8, "RPBE": 0.65}}, "lowest_route_along_[1-21]": {"hops_in_a_repeat": 12, "repeat_A": {"[-101]": 2.53, "[1-21]": 8.76}, "highest_hop": 2, "migration_barrier_eV": {"r²SCAN": 0.78, "PBEsol": 0.8, "RPBE": 0.65}}}], "result": {"in the perfect crystal": {"carried_in_r²SCAN_by": "Ge in place of Cu, with one Cu vacancy", "activation_energy_eV": {"r²SCAN": 1.75, "PBEsol": 1.88, "RPBE": 1.52}}, "along [-101]": {"carried_in_r²SCAN_by": "Ge in place of Cu, with one Cu vacancy", "activation_energy_eV": {"r²SCAN": 1.46, "PBEsol": 1.57, "RPBE": 1.31}}, "along [1-21]": {"carried_in_r²SCAN_by": "Ge in place of Cu, with one Cu vacancy", "activation_energy_eV": {"r²SCAN": 1.46, "PBEsol": 1.57, "RPBE": 1.31}}, "segregation_energy_eV_negative_if_bound": {"r²SCAN": -0.42, "PBEsol": -0.4, "RPBE": -0.42}, "easiest_top_over_the_lowest_state_in_the_perfect_crystal_eV": {"r²SCAN": 1.04, "PBEsol": 1.17, "RPBE": 0.88}, "easiest_direction_less_the_perfect_crystal_eV": {"r²SCAN": -0.29, "PBEsol": -0.3, "RPBE": -0.21}, "agreement": "The methods agree on the sign. In r²SCAN, PBEsol and RPBE the activation energy is lower along the interface. They span 0.09 eV, or 30% of the largest.", "with_the_segregation_energy_counted": {"about": "That difference plus the segregation energy is the change in the activation energy of the flux of Ge, while it's dilute and in equilibrium with the perfect crystal. A strongly bound one soon fills its sites, and then gains less.", "easiest_direction_less_the_perfect_crystal_eV": {"r²SCAN": -0.71, "PBEsol": -0.71, "RPBE": -0.63}, "agreement": "The methods agree on the sign. In r²SCAN, PBEsol and RPBE that flux has a lower activation energy along the interface. They span 0.08 eV, or 11% of the largest."}, "log10_rates": {"about": "The common logarithm of (kT/h) exp(−E/kT), per second, with that activation energy as E. The prefactor is assumed, and entropies and correlation are left out, so it may be off by a few powers of ten.", "at_100_C": {"easiest direction": {"r²SCAN": -6.8, "PBEsol": -8.3, "RPBE": -4.8, "spread": 3.5}, "perfect crystal": {"r²SCAN": -10.7, "PBEsol": -12.5, "RPBE": -7.6, "spread": 4.9}}, "at_400_C": {"easiest direction": {"r²SCAN": 2.2, "PBEsol": 1.4, "RPBE": 3.3, "spread": 1.9}, "perfect crystal": {"r²SCAN": 0.0, "PBEsol": -0.9, "RPBE": 1.8, "spread": 2.7}}}}, "structures": {"of": "Ge in place of Cu, with one Cu vacancy, at the interface, relaxed in r²SCAN", "cell_A": [[-3.7923, 15.3264, 0.0], [-11.3769, -10.9474, 0.0], [0.0, 0.0, 23.3596]], "interface_at_z_A": 11.68, "symbols": "Ru Ru Ru Ru Ru Ru Ru Ru Ru Ru Ru Ru Ru Ru Ru Ru Ru Ru Ru Ru Ru Ru Ru Ru Ru Ru Ru Ru Ru Ru Ru Ru Ru Ru Ru Ru Cu Cu Cu Cu Cu Cu Cu Cu Cu Cu Cu Cu Cu Cu Cu Cu Cu Cu Cu Cu Cu Cu Cu Cu Cu Cu Cu Cu Cu Cu Cu Cu Cu Cu Cu Cu Cu Cu Cu Ru Ru Ru Ru Ru Ru Ru Ru Ru Ru Ru Ru Ru Ru Ru Ru Ru Ru Ru Ru Ru Ru Ru Ru Ru Ru Ru Ru Ru Ru Ru Ru Ru Ru Ru Ru Ru Ru Ru Ru Ru Ru Ru Ru Ru Ru Ru Ru Ru Ru Ru Ru Ru Ru Ru Ru Ru Ru Ru Ru Ru Ru Ru Ru Ru Ru Ru Ru Ru Ru Ru Ru Ru Ru Ru Ru Ru Ru Ru Ru Ru Ru Ru Ru Ru Ru Ru Ru Ru Ru Ru Ru Ru Ru Ru Ru Ru Ru Ru Ru Ru Ru Ru Ru Ru Ru Ru Ru Cu Cu Cu Cu Cu Cu Cu Cu Cu Cu Cu Cu Cu Cu Cu Cu Cu Cu Cu Cu Cu Cu Cu Cu Cu Cu Cu Cu Cu Cu Cu Cu Cu Cu Cu Cu Cu Cu Cu Cu Cu Cu Cu Cu Cu Cu Cu Cu Cu Cu Cu Cu Cu Cu Cu Cu Cu Cu Cu Cu Cu Cu Cu Cu Cu Cu Cu Cu Cu Cu Cu Cu Cu Cu Cu Cu Cu Cu Cu Cu Cu Cu Cu Cu Cu Cu Cu Cu Cu Cu Cu Cu Cu Cu Cu Cu Cu Cu Cu Cu Cu Cu Cu Cu Cu Cu Cu Cu Cu Cu Cu Cu Cu Cu Cu Cu Cu Cu Cu Cu Cu Cu Cu Cu Cu Cu Cu Cu Cu Cu Cu Cu Cu Cu Cu Cu Cu Cu Cu Cu Cu Cu Cu Cu Cu Cu Cu Cu Cu Cu Cu Cu Cu Cu Cu Cu Cu Cu Cu Cu Cu Cu Cu Cu Cu Cu Cu Cu Cu Cu Cu Cu Cu Cu Cu Cu Cu Cu Cu Cu Cu Cu Cu Cu Cu Cu Cu Cu Cu Cu Cu Cu Cu Cu Cu Cu Cu Cu Cu Cu Cu Cu Cu Cu Cu Cu Cu Cu Cu Cu Cu Cu Cu Cu Cu Cu Cu Cu Cu Cu Cu Cu Cu Cu Cu Cu Cu Cu Cu Cu Cu Cu Ge", "lowest_form_A": [[-15.15, 4.38, 19.22], [-3.14, 3.22, 19.2], [-2.56, 0.69, 19.21], [-8.22, 4.76, 19.21], [-5.67, 4.04, 19.2], [-5.11, 1.44, 19.2], [-10.78, 5.44, 19.21], [-7.6, 2.21, 19.21], [-6.98, -0.37, 19.22], [-12.61, 3.62, 19.21], [-10.09, 2.89, 19.21], [-9.49, 0.32, 19.22], [-6.3, 6.56, 19.22], [5.71, 5.42, 19.2], [6.29, 2.88, 19.21], [0.62, 6.95, 19.21], [3.18, 6.23, 19.2], [3.74, 3.63, 19.2], [-1.93, 7.63, 19.21], [1.25, 4.4, 19.21], [1.86, 1.82, 19.22], [-3.76, 5.81, 19.21], [-1.25, 5.08, 19.21], [-0.64, 2.51, 19.22], [-12.62, 13.13, 19.22], [-0.62, 11.98, 19.2], [-0.04, 9.44, 19.21], [-5.7, 13.52, 19.21], [-3.14, 12.8, 19.2], [-2.58, 10.2, 19.2], [-8.25, 14.2, 19.21], [-5.07, 10.97, 19.21], [-4.46, 8.39, 19.22], [-10.09, 12.38, 19.21], [-7.57, 11.64, 19.21], [-6.96, 9.08, 19.22], [-2.05, 1.56, 21.5], [-12.31, 1.55, 21.6], [-13.63, 3.63, 21.5], [-8.44, -0.75, 21.44], [-9.72, 1.51, 21.48], [-11.02, 3.68, 21.46], [-5.84, -0.76, 21.48], [-7.1, 1.33, 21.5], [-8.45, 3.56, 21.46], [-3.31, -0.72, 21.46], [-4.51, 1.46, 21.6], [-5.96, 3.51, 21.6], [-7.22, 5.77, 21.48], [6.8, 3.75, 21.5], [-3.46, 3.74, 21.6], [-4.78, 5.82, 21.5], [0.41, 1.44, 21.44], [-0.87, 3.7, 21.48], [-2.17, 5.87, 21.46], [3.01, 1.43, 21.48], [1.75, 3.52, 21.5], [0.4, 5.75, 21.46], [5.54, 1.46, 21.46], [4.34, 3.64, 21.6], [2.89, 5.7, 21.6], [1.63, 7.96, 21.48], [0.48, 10.32, 21.5], [-9.78, 10.31, 21.6], [-11.1, 12.38, 21.5], [-5.91, 8.01, 21.44], [-7.19, 10.26, 21.48], [-8.49, 12.44, 21.46], [-3.31, 8.0, 21.48], [-4.57, 10.09, 21.5], [-5.92, 12.32, 21.46], [-0.78, 8.03, 21.46], [-1.98, 10.21, 21.6], [-3.43, 12.26, 21.6], [-4.69, 14.53, 21.48], [-1.04, 1.06, 12.82], [-4.24, 4.38, 12.83], [-3.56, 1.82, 12.83], [-9.21, 5.81, 12.82], [-6.73, 5.06, 12.83], [-6.11, 2.5, 12.84], [-5.45, 0.0, 12.83], [-8.65, 3.22, 12.84], [-8.03, 0.69, 12.82], [-7.38, -1.82, 12.81], [-11.16, 4.02, 12.74], [-10.56, 1.43, 12.84], [-6.32, 6.54, 14.94], [-3.17, 3.26, 14.96], [-2.53, 0.71, 14.94], [-8.22, 4.71, 14.92], [-5.69, 3.99, 14.96], [-5.06, 1.44, 14.96], [-10.75, 5.44, 14.88], [-7.58, 2.16, 14.95], [-6.95, -0.38, 14.94], [-12.64, 3.63, 14.91], [-10.13, 2.9, 14.91], [-9.49, 0.34, 14.95], [-1.06, 1.07, 17.1], [-4.21, 4.36, 17.12], [-3.59, 1.8, 17.12], [-9.28, 5.81, 17.07], [-6.75, 5.09, 17.1], [-6.12, 2.54, 17.12], [-5.48, -0.02, 17.1], [-8.65, 3.27, 17.08], [-8.01, 0.72, 17.1], [-13.69, 4.72, 17.09], [-11.16, 4.0, 17.07], [-10.54, 1.44, 17.1], [7.81, 3.25, 12.81], [4.61, 6.56, 12.83], [5.29, 4.01, 12.83], [-0.38, 8.0, 12.84], [2.11, 7.24, 12.82], [2.74, 4.69, 12.83], [3.4, 2.19, 12.81], [0.19, 5.4, 12.83], [0.82, 2.88, 12.81], [1.48, 0.38, 12.8], [-2.34, 6.22, 12.84], [-1.73, 3.63, 12.83], [2.53, 8.73, 14.94], [5.67, 5.45, 14.96], [6.31, 2.9, 14.94], [0.63, 6.9, 14.92], [3.16, 6.17, 14.96], [3.79, 3.63, 14.96], [-1.9, 7.65, 14.92], [1.26, 4.35, 14.94], [1.9, 1.81, 14.93], [-3.8, 5.82, 14.94], [-1.28, 5.08, 14.92], [-0.64, 2.53, 14.94], [7.79, 3.26, 17.1], [4.64, 6.55, 17.12], [5.26, 3.98, 17.12], [-0.43, 8.0, 17.08], [2.1, 7.28, 17.1], [2.73, 4.73, 17.11], [3.37, 2.16, 17.09], [0.2, 5.46, 17.08], [0.84, 2.9, 17.1], [-4.85, 6.92, 17.1], [-2.32, 6.19, 17.08], [-1.69, 3.63, 17.1], [1.49, 9.81, 12.82], [-1.72, 13.14, 12.8], [-1.04, 10.56, 12.84], [-6.7, 14.58, 12.84], [-4.21, 13.81, 12.83], [-3.59, 11.26, 12.83], [-2.93, 8.76, 12.83], [-6.14, 11.98, 12.84], [-5.5, 9.45, 12.81], [-4.85, 6.94, 12.82], [-8.66, 12.79, 12.84], [-8.05, 10.2, 12.83], [-3.79, 15.3, 14.94], [-0.65, 12.02, 14.96], [-0.0, 9.46, 14.94], [-5.69, 13.47, 14.92], [-3.16, 12.74, 14.96], [-2.54, 10.2, 14.97], [-8.22, 14.22, 14.92], [-5.06, 10.92, 14.94], [-4.43, 8.38, 14.94], [-10.12, 12.38, 14.94], [-7.6, 11.65, 14.92], [-6.96, 9.1, 14.94], [1.47, 9.83, 17.1], [-1.68, 13.12, 17.11], [-1.06, 10.56, 17.12], [-6.75, 14.57, 17.08], [-4.22, 13.85, 17.1], [-3.59, 11.3, 17.12], [-2.96, 8.74, 17.1], [-6.12, 12.03, 17.08], [-5.49, 9.47, 17.1], [-11.16, 13.48, 17.1], [-8.64, 12.75, 17.08], [-8.01, 10.2, 17.1], [-0.84, 0.7, 0.18], [-10.98, 0.74, 0.23], [-12.25, 2.96, 0.24], [-7.17, -1.45, 0.18], [-8.46, 0.71, 0.18], [-9.73, 2.92, 0.2], [-10.95, 5.12, 0.2], [-5.89, 0.72, 0.22], [-7.21, 2.87, 0.24], [-8.44, 5.07, 0.2], [-3.33, 0.71, 0.24], [-4.65, 2.91, 0.28], [-5.93, 5.08, 0.23], [-14.76, 4.37, 2.27], [-9.72, -0.01, 2.27], [-10.99, 2.19, 2.28], [-12.24, 4.39, 2.28], [-7.19, 0.0, 2.26], [-8.47, 2.17, 2.28], [-9.71, 4.37, 2.27], [-4.65, -0.0, 2.28], [-5.93, 2.18, 2.3], [-7.19, 4.36, 2.28], [-2.11, -0.02, 2.27], [-3.38, 2.18, 2.3], [-4.66, 4.38, 2.3], [-10.99, 3.65, 4.34], [-5.93, -0.72, 4.34], [-7.2, 1.46, 4.34], [-8.46, 3.64, 4.34], [-3.4, -0.73, 4.33], [-4.67, 1.46, 4.35], [-5.92, 3.65, 4.35], [-7.18, 5.83, 4.34], [-2.13, 1.45, 4.34], [-12.25, 1.46, 4.36], [-13.5, 3.66, 4.35], [-8.46, -0.73, 4.34], [-9.73, 1.45, 4.35], [-9.73, 2.92, 6.41], [-11.0, 5.12, 6.4], [-5.95, 0.75, 6.41], [-7.2, 2.93, 6.4], [-8.46, 5.11, 6.4], [-3.42, 0.72, 6.4], [-4.67, 2.92, 6.42], [-5.92, 5.12, 6.42], [-0.87, 0.72, 6.42], [-11.0, 0.73, 6.44], [-12.25, 2.92, 6.43], [-7.2, -1.44, 6.42], [-8.47, 0.74, 6.42], [-8.45, 2.23, 8.46], [-9.76, 4.38, 8.43], [-4.73, 0.01, 8.44], [-5.94, 2.22, 8.48], [-7.18, 4.42, 8.46], [-2.17, 0.0, 8.46], [-3.43, 2.17, 8.48], [-4.65, 4.37, 8.49], [-14.78, 4.39, 8.51], [-9.72, 0.01, 8.51], [-10.98, 2.21, 8.51], [-12.26, 4.39, 8.48], [-7.22, 0.03, 8.5], [-7.3, 5.95, 10.55], [-9.59, 1.58, 10.55], [-13.52, 3.59, 10.55], [-6.02, -0.84, 10.54], [-3.57, -0.74, 10.45], [-7.17, 1.54, 10.56], [-4.75, 1.44, 10.58], [-8.47, 3.81, 10.45], [-2.21, 1.47, 10.56], [-5.94, 3.72, 10.58], [-8.48, -0.7, 10.6], [8.01, 2.89, 0.18], [-2.13, 2.93, 0.22], [-3.4, 5.15, 0.24], [1.68, 0.74, 0.18], [0.39, 2.9, 0.18], [-0.88, 5.11, 0.19], [-2.1, 7.31, 0.19], [2.96, 2.9, 0.23], [1.64, 5.06, 0.24], [0.41, 7.26, 0.2], [5.52, 2.9, 0.24], [4.2, 5.1, 0.28], [2.92, 7.27, 0.22], [-5.91, 6.56, 2.27], [-0.86, 2.17, 2.26], [-2.14, 4.38, 2.28], [-3.39, 6.58, 2.27], [1.66, 2.19, 2.27], [0.38, 4.37, 2.27], [-0.86, 6.56, 2.26], [4.2, 2.19, 2.28], [2.92, 4.37, 2.3], [1.66, 6.56, 2.28], [6.74, 2.17, 2.28], [5.46, 4.37, 2.3], [4.19, 6.57, 2.3], [-2.14, 5.84, 4.33], [2.92, 1.47, 4.34], [1.64, 3.65, 4.34], [0.39, 5.84, 4.33], [5.45, 1.46, 4.34], [4.18, 3.65, 4.35], [2.92, 5.84, 4.35], [1.67, 8.03, 4.34], [6.72, 3.63, 4.34], [-3.4, 3.64, 4.35], [-4.66, 5.84, 4.34], [0.39, 1.46, 4.34], [-0.88, 3.64, 4.34], [-0.88, 5.11, 6.38], [-2.15, 7.31, 6.38], [2.89, 2.94, 6.41], [1.65, 5.13, 6.4], [0.39, 7.31, 6.39], [5.43, 2.92, 6.41], [4.18, 5.11, 6.42], [2.93, 7.32, 6.41], [7.97, 2.91, 6.42], [-2.15, 2.9, 6.4], [-3.4, 5.11, 6.4], [1.65, 0.74, 6.42], [0.37, 2.92, 6.41], [0.39, 4.41, 8.45], [-0.89, 6.58, 8.4], [4.11, 2.2, 8.45], [2.9, 4.42, 8.48], [1.68, 6.62, 8.45], [6.66, 2.18, 8.48], [5.41, 4.36, 8.48], [4.2, 6.56, 8.49], [-5.93, 6.57, 8.51], [-0.89, 2.17, 8.5], [-2.13, 4.34, 8.44], [-3.41, 6.56, 8.45], [1.62, 2.22, 8.5], [1.57, 8.16, 10.55], [-3.35, 3.6, 10.57], [-0.75, 3.67, 10.52], [-4.66, 5.76, 10.56], [2.79, 1.36, 10.53], [-2.08, 5.74, 10.43], [5.22, 1.41, 10.47], [1.67, 3.73, 10.56], [4.1, 3.63, 10.58], [0.42, 5.99, 10.44], [6.64, 3.65, 10.56], [2.92, 5.92, 10.58], [0.36, 1.46, 10.59], [1.69, 9.46, 0.18], [-8.45, 9.49, 0.22], [-9.72, 11.72, 0.24], [-4.65, 7.31, 0.18], [-5.93, 9.47, 0.18], [-7.2, 11.67, 0.19], [-8.42, 13.87, 0.19], [-3.37, 9.47, 0.22], [-4.68, 11.62, 0.24], [-5.9, 13.83, 0.19], [-0.81, 9.47, 0.24], [-2.12, 11.66, 0.28], [-3.4, 13.84, 0.22], [-12.23, 13.14, 2.27], [-7.19, 8.74, 2.26], [-8.46, 10.94, 2.28], [-9.71, 13.15, 2.27], [-4.67, 8.76, 2.26], [-5.94, 10.93, 2.27], [-7.18, 13.13, 2.26], [-2.12, 8.76, 2.28], [-3.4, 10.94, 2.3], [-4.65, 13.12, 2.28], [0.42, 8.74, 2.28], [-0.86, 10.94, 2.31], [-2.13, 13.14, 2.3], [-8.46, 12.41, 4.33], [-3.41, 8.04, 4.34], [-4.68, 10.22, 4.34], [-5.93, 12.4, 4.33], [-0.87, 8.03, 4.34], [-2.14, 10.22, 4.35], [-3.4, 12.41, 4.35], [-4.65, 14.59, 4.34], [0.4, 10.21, 4.36], [-9.72, 10.21, 4.35], [-10.98, 12.42, 4.34], [-5.93, 8.02, 4.34], [-7.2, 10.2, 4.33], [-7.2, 11.67, 6.38], [-8.47, 13.88, 6.38], [-3.43, 9.5, 6.4], [-4.68, 11.69, 6.4], [-5.93, 13.87, 6.38], [-0.89, 9.5, 6.41], [-2.14, 11.68, 6.42], [-3.39, 13.88, 6.41], [1.66, 9.49, 6.42], [-8.47, 9.46, 6.41], [-9.72, 11.68, 6.4], [-4.68, 7.31, 6.42], [-5.95, 9.48, 6.41], [-5.94, 10.96, 8.45], [-7.21, 13.14, 8.4], [-2.2, 8.78, 8.44], [-3.43, 10.97, 8.48], [-4.65, 13.18, 8.44], [0.36, 8.78, 8.46], [-0.9, 10.95, 8.5], [-2.13, 13.14, 8.49], [-12.24, 13.16, 8.51], [-7.22, 8.73, 8.5], [-8.46, 10.9, 8.44], [-9.73, 13.12, 8.45], [-4.7, 8.77, 8.5], [-4.77, 14.7, 10.54], [-9.67, 10.16, 10.57], [-7.06, 10.22, 10.53], [-10.98, 12.34, 10.56], [-3.48, 7.91, 10.53], [-8.41, 12.29, 10.43], [-1.03, 8.03, 10.45], [-4.63, 10.27, 10.56], [-2.21, 10.21, 10.58], [-5.91, 12.53, 10.44], [0.33, 10.26, 10.57], [-3.43, 12.48, 10.58], [-5.94, 8.02, 10.6], [-12.11, 1.5, 10.64]], "top_of_the_easiest_route_A": [[-15.15, 4.38, 19.22], [-3.14, 3.22, 19.2], [-2.56, 0.69, 19.21], [-8.22, 4.76, 19.21], [-5.67, 4.04, 19.2], [-5.11, 1.44, 19.2], [-10.78, 5.44, 19.21], [-7.6, 2.21, 19.21], [-6.98, -0.37, 19.22], [-12.61, 3.62, 19.21], [-10.09, 2.89, 19.21], [-9.49, 0.32, 19.22], [-6.3, 6.56, 19.22], [5.71, 5.42, 19.2], [6.29, 2.88, 19.21], [0.62, 6.95, 19.21], [3.18, 6.23, 19.2], [3.74, 3.63, 19.2], [-1.93, 7.63, 19.21], [1.25, 4.4, 19.21], [1.86, 1.82, 19.22], [-3.76, 5.81, 19.21], [-1.25, 5.08, 19.21], [-0.64, 2.51, 19.22], [-12.62, 13.13, 19.22], [-0.62, 11.98, 19.2], [-0.04, 9.44, 19.21], [-5.7, 13.52, 19.21], [-3.14, 12.8, 19.2], [-2.58, 10.2, 19.2], [-8.25, 14.2, 19.21], [-5.07, 10.97, 19.21], [-4.46, 8.39, 19.22], [-10.09, 12.38, 19.21], [-7.57, 11.64, 19.21], [-6.96, 9.08, 19.22], [-2.05, 1.56, 21.5], [-12.31, 1.55, 21.6], [-13.63, 3.63, 21.5], [-8.44, -0.75, 21.44], [-9.72, 1.51, 21.48], [-11.02, 3.68, 21.46], [-5.84, -0.76, 21.48], [-7.1, 1.33, 21.5], [-8.45, 3.56, 21.46], [-3.31, -0.72, 21.46], [-4.51, 1.46, 21.6], [-5.96, 3.51, 21.6], [-7.22, 5.77, 21.48], [6.8, 3.75, 21.5], [-3.46, 3.74, 21.6], [-4.78, 5.82, 21.5], [0.41, 1.44, 21.44], [-0.87, 3.7, 21.48], [-2.17, 5.87, 21.46], [3.01, 1.43, 21.48], [1.75, 3.52, 21.5], [0.4, 5.75, 21.46], [5.54, 1.46, 21.46], [4.34, 3.64, 21.6], [2.89, 5.7, 21.6], [1.63, 7.96, 21.48], [0.48, 10.32, 21.5], [-9.78, 10.31, 21.6], [-11.1, 12.38, 21.5], [-5.91, 8.01, 21.44], [-7.19, 10.26, 21.48], [-8.49, 12.44, 21.46], [-3.31, 8.0, 21.48], [-4.57, 10.09, 21.5], [-5.92, 12.32, 21.46], [-0.78, 8.03, 21.46], [-1.98, 10.21, 21.6], [-3.43, 12.26, 21.6], [-4.69, 14.53, 21.48], [-1.04, 1.07, 12.82], [-4.22, 4.38, 12.85], [-3.56, 1.83, 12.82], [-9.26, 5.82, 12.86], [-6.75, 5.06, 12.84], [-6.11, 2.55, 12.76], [-5.47, 0.02, 12.82], [-8.68, 3.23, 12.84], [-8.04, 0.7, 12.81], [-7.38, -1.81, 12.81], [-11.21, 4.04, 12.84], [-10.58, 1.46, 12.83], [-6.32, 6.54, 14.94], [-3.17, 3.26, 14.97], [-2.54, 0.72, 14.94], [-8.23, 4.72, 14.94], [-5.68, 3.99, 14.97], [-5.07, 1.46, 14.93], [-10.76, 5.47, 14.93], [-7.58, 2.18, 14.91], [-6.96, -0.37, 14.94], [-12.66, 3.63, 14.94], [-10.14, 2.9, 14.93], [-9.49, 0.35, 14.94], [-1.06, 1.07, 17.1], [-4.21, 4.36, 17.12], [-3.6, 1.8, 17.11], [-9.28, 5.81, 17.08], [-6.75, 5.09, 17.1], [-6.12, 2.54, 17.11], [-5.49, -0.02, 17.09], [-8.65, 3.27, 17.08], [-8.02, 0.72, 17.09], [-13.7, 4.73, 17.1], [-11.17, 4.0, 17.08], [-10.54, 1.44, 17.1], [7.8, 3.27, 12.83], [4.6, 6.57, 12.84], [5.28, 4.02, 12.84], [-0.38, 8.02, 12.84], [2.11, 7.25, 12.83], [2.73, 4.7, 12.83], [3.38, 2.2, 12.82], [0.19, 5.42, 12.84], [0.81, 2.89, 12.82], [1.46, 0.37, 12.81], [-2.33, 6.23, 12.84], [-1.73, 3.65, 12.83], [2.52, 8.74, 14.94], [5.67, 5.46, 14.96], [6.31, 2.91, 14.95], [0.63, 6.91, 14.92], [3.16, 6.18, 14.96], [3.78, 3.64, 14.96], [-1.9, 7.66, 14.92], [1.26, 4.36, 14.94], [1.89, 1.81, 14.94], [-3.8, 5.82, 14.94], [-1.28, 5.09, 14.93], [-0.64, 2.53, 14.94], [7.79, 3.26, 17.1], [4.64, 6.55, 17.12], [5.26, 3.99, 17.12], [-0.43, 8.0, 17.08], [2.1, 7.28, 17.1], [2.72, 4.74, 17.12], [3.36, 2.17, 17.1], [0.2, 5.46, 17.08], [0.83, 2.91, 17.1], [-4.85, 6.92, 17.1], [-2.32, 6.19, 17.08], [-1.69, 3.63, 17.1], [1.49, 9.83, 12.82], [-1.72, 13.13, 12.83], [-1.04, 10.58, 12.83], [-6.7, 14.59, 12.84], [-4.21, 13.81, 12.83], [-3.59, 11.26, 12.83], [-2.94, 8.75, 12.8], [-6.14, 11.98, 12.84], [-5.51, 9.46, 12.81], [-4.84, 6.9, 12.78], [-8.67, 12.8, 12.84], [-8.05, 10.21, 12.82], [-3.8, 15.3, 14.94], [-0.65, 12.02, 14.96], [-0.01, 9.48, 14.94], [-5.69, 13.48, 14.92], [-3.17, 12.75, 14.96], [-2.54, 10.2, 14.95], [-8.22, 14.23, 14.92], [-5.06, 10.92, 14.93], [-4.44, 8.37, 14.91], [-10.12, 12.39, 14.94], [-7.6, 11.66, 14.92], [-6.97, 9.11, 14.94], [1.47, 9.83, 17.1], [-1.68, 13.12, 17.12], [-1.07, 10.56, 17.11], [-6.75, 14.57, 17.08], [-4.22, 13.85, 17.1], [-3.6, 11.3, 17.11], [-2.96, 8.74, 17.09], [-6.12, 12.03, 17.08], [-5.49, 9.47, 17.1], [-11.17, 13.49, 17.1], [-8.64, 12.76, 17.08], [-8.01, 10.2, 17.1], [-0.83, 0.69, 0.18], [-10.97, 0.72, 0.22], [-12.24, 2.94, 0.24], [-7.16, -1.46, 0.18], [-8.45, 0.7, 0.18], [-9.72, 2.9, 0.2], [-10.94, 5.1, 0.2], [-5.88, 0.7, 0.23], [-7.2, 2.85, 0.24], [-8.42, 5.05, 0.2], [-3.32, 0.69, 0.23], [-4.64, 2.89, 0.28], [-5.92, 5.07, 0.22], [-14.74, 4.35, 2.26], [-9.7, -0.04, 2.27], [-10.97, 2.16, 2.28], [-12.22, 4.37, 2.28], [-7.18, -0.03, 2.27], [-8.45, 2.15, 2.28], [-9.69, 4.34, 2.27], [-4.63, -0.03, 2.28], [-5.91, 2.15, 2.3], [-7.16, 4.33, 2.28], [-2.09, -0.05, 2.27], [-3.37, 2.15, 2.3], [-4.64, 4.35, 2.3], [-10.96, 3.61, 4.34], [-5.91, -0.76, 4.34], [-7.18, 1.42, 4.35], [-8.43, 3.6, 4.34], [-3.37, -0.78, 4.32], [-4.64, 1.41, 4.34], [-5.9, 3.61, 4.36], [-7.15, 5.79, 4.34], [-2.1, 1.4, 4.34], [-12.22, 1.41, 4.35], [-13.47, 3.62, 4.35], [-8.43, -0.78, 4.34], [-9.7, 1.41, 4.34], [-9.69, 2.86, 6.39], [-10.95, 5.06, 6.4], [-5.92, 0.69, 6.41], [-7.16, 2.88, 6.41], [-8.41, 5.06, 6.39], [-3.38, 0.66, 6.4], [-4.63, 2.85, 6.4], [-5.86, 5.07, 6.42], [-0.83, 0.66, 6.41], [-10.96, 0.65, 6.41], [-12.2, 2.86, 6.41], [-7.17, -1.5, 6.42], [-8.45, 0.67, 6.42], [-8.4, 2.14, 8.46], [-9.66, 4.3, 8.42], [-4.69, -0.04, 8.45], [-5.89, 2.17, 8.51], [-7.08, 4.36, 8.45], [-2.12, -0.07, 8.44], [-3.38, 2.1, 8.48], [-4.55, 4.28, 8.43], [-14.71, 4.32, 8.5], [-9.71, -0.09, 8.51], [-10.93, 2.08, 8.45], [-12.18, 4.3, 8.48], [-7.18, -0.05, 8.5], [-12.16, 1.34, 10.58], [-9.52, 1.4, 10.54], [-13.45, 3.52, 10.56], [-5.96, -0.91, 10.54], [-10.82, 3.45, 10.47], [-3.5, -0.82, 10.44], [-7.08, 1.42, 10.55], [-4.69, 1.38, 10.57], [-8.2, 3.66, 10.46], [-2.17, 1.39, 10.55], [-5.39, 4.8, 10.61], [-8.44, -0.81, 10.6], [8.02, 2.88, 0.18], [-2.12, 2.91, 0.22], [-3.39, 5.13, 0.24], [1.69, 0.72, 0.18], [0.4, 2.88, 0.18], [-0.87, 5.09, 0.19], [-2.09, 7.29, 0.19], [2.97, 2.89, 0.22], [1.65, 5.04, 0.24], [0.43, 7.24, 0.19], [5.53, 2.88, 0.24], [4.21, 5.08, 0.28], [2.94, 7.26, 0.22], [-5.89, 6.54, 2.27], [-0.85, 2.14, 2.26], [-2.12, 4.35, 2.28], [-3.37, 6.56, 2.28], [1.68, 2.16, 2.27], [0.4, 4.33, 2.27], [-0.84, 6.53, 2.26], [4.22, 2.16, 2.28], [2.94, 4.34, 2.3], [1.68, 6.52, 2.28], [6.76, 2.14, 2.28], [5.48, 4.34, 2.3], [4.21, 6.54, 2.3], [-2.1, 5.8, 4.32], [2.95, 1.43, 4.34], [1.68, 3.6, 4.34], [0.42, 5.79, 4.33], [5.48, 1.41, 4.34], [4.21, 3.6, 4.35], [2.95, 5.8, 4.35], [1.69, 7.98, 4.34], [6.75, 3.59, 4.34], [-3.37, 3.6, 4.34], [-4.63, 5.8, 4.35], [0.42, 1.41, 4.34], [-0.85, 3.59, 4.33], [-0.84, 5.04, 6.38], [-2.12, 7.25, 6.38], [2.94, 2.88, 6.41], [1.68, 5.07, 6.4], [0.42, 7.25, 6.38], [5.48, 2.86, 6.41], [4.21, 5.06, 6.41], [2.96, 7.26, 6.4], [8.02, 2.85, 6.43], [-2.1, 2.84, 6.4], [-3.34, 5.05, 6.38], [1.7, 0.68, 6.42], [0.42, 2.86, 6.41], [0.44, 4.32, 8.45], [-0.87, 6.49, 8.41], [4.16, 2.15, 8.45], [2.94, 4.35, 8.48], [1.7, 6.55, 8.44], [6.72, 2.14, 8.46], [5.44, 4.32, 8.47], [4.22, 6.52, 8.48], [-5.85, 6.49, 8.58], [-0.84, 2.09, 8.49], [-2.07, 4.25, 8.44], [-3.37, 6.46, 8.46], [1.68, 2.14, 8.5], [1.57, 8.07, 10.53], [-3.32, 3.51, 10.58], [-0.71, 3.57, 10.53], [2.88, 1.27, 10.55], [-2.09, 5.61, 10.46], [5.29, 1.35, 10.46], [1.73, 3.64, 10.56], [4.14, 3.58, 10.58], [0.45, 5.87, 10.43], [6.65, 3.72, 10.55], [2.94, 5.87, 10.57], [0.42, 1.4, 10.6], [1.7, 9.45, 0.18], [-8.44, 9.48, 0.22], [-9.71, 11.7, 0.24], [-4.64, 7.29, 0.18], [-5.92, 9.45, 0.18], [-7.19, 11.66, 0.19], [-8.41, 13.86, 0.19], [-3.36, 9.46, 0.22], [-4.67, 11.61, 0.24], [-5.9, 13.81, 0.19], [-0.8, 9.45, 0.24], [-2.11, 11.65, 0.28], [-3.38, 13.82, 0.22], [-12.21, 13.1, 2.27], [-7.17, 8.71, 2.26], [-8.44, 10.92, 2.28], [-9.69, 13.12, 2.27], [-4.64, 8.73, 2.27], [-5.92, 10.9, 2.27], [-7.17, 13.1, 2.26], [-2.1, 8.73, 2.28], [-3.38, 10.91, 2.3], [-4.64, 13.09, 2.28], [0.44, 8.71, 2.27], [-0.84, 10.91, 2.3], [-2.11, 13.11, 2.3], [-8.43, 12.37, 4.33], [-3.38, 7.99, 4.34], [-4.65, 10.17, 4.34], [-5.9, 12.36, 4.32], [-0.84, 7.98, 4.33], [-2.11, 10.17, 4.35], [-3.37, 12.36, 4.35], [-4.62, 14.55, 4.33], [0.42, 10.16, 4.35], [-9.69, 10.17, 4.35], [-10.95, 12.37, 4.34], [-5.9, 7.98, 4.35], [-7.17, 10.16, 4.33], [-7.17, 11.61, 6.38], [-8.44, 13.82, 6.38], [-3.39, 9.45, 6.41], [-4.64, 11.63, 6.4], [-5.89, 13.81, 6.37], [-0.86, 9.43, 6.41], [-2.11, 11.63, 6.42], [-3.34, 13.82, 6.4], [1.68, 9.42, 6.42], [-8.43, 9.41, 6.4], [-9.69, 11.62, 6.4], [-4.63, 7.25, 6.44], [-5.9, 9.43, 6.41], [-5.88, 10.91, 8.45], [-7.17, 13.08, 8.39], [-2.18, 8.69, 8.46], [-3.38, 10.91, 8.48], [-4.6, 13.12, 8.43], [0.37, 8.69, 8.46], [-0.88, 10.86, 8.49], [-2.07, 13.07, 8.48], [-12.22, 13.09, 8.5], [-7.16, 8.7, 8.48], [-8.42, 10.85, 8.44], [-9.7, 13.06, 8.46], [-4.65, 8.7, 8.51], [-4.7, 14.64, 10.52], [-9.68, 10.16, 10.57], [-7.03, 10.22, 10.53], [-10.97, 12.3, 10.56], [-3.52, 7.7, 10.55], [-8.36, 12.26, 10.44], [-1.05, 7.89, 10.46], [-4.58, 10.18, 10.56], [-2.18, 10.12, 10.57], [-5.83, 12.46, 10.43], [0.33, 10.15, 10.56], [-3.34, 12.42, 10.57], [-5.93, 8.01, 10.6], [-7.42, 6.01, 10.66]]}, "run_times": ["search for forms and paths on the learned potential PET-MAD, 7 runs (107 to 417 atoms): 2 to 4,764 s each on 8 vCPUs (AMD EPYC, Intel Xeon).", "search for forms and paths on the learned potential PET-MAD, 2 runs (416 to 418 atoms): 4,463 to 14,927 s each on 60 vCPUs (Intel Xeon).", "force constants on the learned potential PET-MAD, from which DFT's optimiser starts, 24 runs (416 to 418 atoms): 63 to 225 s each on 32 vCPUs (AMD EPYC, Intel Xeon).", "r²SCAN relaxations of forms, paths and saddles in the DFT code, 31 runs (416 to 418 atoms): 19 to 320 s each on one H100.", "search for forms and paths on the learned potential PET-MAD, 20 runs (416 to 418 atoms): 3 to 1,243 s each on 32 vCPUs (AMD EPYC, Intel Xeon).", "r²SCAN single point, with a search for lower electronic states, in the DFT code, 20 runs (107 to 418 atoms): 33 to 313 s each on one H100.", "PBEsol stresses of the perfect crystal, for its lattice, in the DFT code (1 atoms): 4 s on 16 vCPUs (AMD EPYC).", "PBEsol single point, with a search for lower electronic states, in the DFT code, 9 runs (416 to 418 atoms): 62 to 83 s each on one H100.", "RPBE stresses of the perfect crystal, for its lattice, in the DFT code (1 atoms): 5 s on 16 vCPUs (AMD EPYC).", "RPBE single point, with a search for lower electronic states, in the DFT code, 9 runs (416 to 418 atoms): 82 to 99 s each on one H100.", "r²SCAN relaxations of forms, paths and saddles in the DFT code, 4 runs (107 to 108 atoms): 124 to 272 s each on 8 vCPUs (AMD EPYC).", "r²SCAN single point, with a search for lower electronic states, in the DFT code, 3 runs (107 to 108 atoms): 30 to 36 s each on one H200.", "PBEsol single point, with a search for lower electronic states, in the DFT code, 4 runs (107 to 108 atoms): 311 to 352 s each on 8 vCPUs (AMD EPYC).", "RPBE single point, with a search for lower electronic states, in the DFT code, 4 runs (107 to 108 atoms): 339 to 381 s each on 8 vCPUs (AMD EPYC).", "r²SCAN single point, with a search for lower electronic states, in the DFT code (108 atoms): 371 s on 16 vCPUs (AMD EPYC)."]}